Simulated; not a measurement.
{"formula": "Na2ZnAlF7", "space_group": "Imma", "property": "Seebeck coefficient against doping and temperature", "of": {"carriers": "holes"}, "method": {"name": "Boltzmann equation at a constant relaxation time, on HSE06's bands with spin–orbit coupling, as our own script fitted them to its levels and r²SCAN's", "program": "The DFT code and BoltzTraP2 26.3.1", "known_error": "In our only tests with gaps over 1 eV in r²SCAN, on three oxides and TiCoSb, whose gaps reach 2.2 eV, it fell short of all 14 measured coefficients, typically by a third."}, "notes": ["BoltzTraP2 interpolated the bands from 109 k-points that symmetry leaves distinct, and misses further points near the edges by about 1 meV.", "Each mass is that of one parabolic band with as many holes and the same conductivity or Seebeck coefficient.", "The values without an axis are for grains of all orientations side by side.", "While one sign of carrier conducts, the coefficient depends on how the relaxation time changes with energy, and not on its length. The second set of values has scattering in proportion to the density of states, which in doped crystals missed measurements by more, nearly always falling short, and sometimes had the wrong sign.", "The highest power factor is sought among the dopings of 10¹⁷ to 10²¹ per cm³ that give the coefficient the carriers' own sign, and leave the Fermi level within 0.5 eV of the gap.", "Doping only moves the Fermi level in the static crystal's bands, which is crude at 10²¹ per cm³. Phonon drag and polarons are left out, and whether the crystal can be so doped or so heated isn't calculated.", "The remaining notes are on the crystal's structure and ground state.", "The gap of a halide in r²SCAN is typically 25 to 35% too narrow, by our tests."], "values": {"net_doping_per_cm3": [1e+18, 1e+19, 1e+20, 1e+21], "seebeck_coefficient_microvolt_per_K": {"300 K": [653, 455, 263, 100], "600 K": [735, 536, 339, 147], "900 K": [764, 566, 368, 168]}, "seebeck_coefficient_with_scattering_by_density_of_states_microvolt_per_K": {"300 K": [581, 383, 197, 77], "600 K": [695, 497, 303, 136], "900 K": [746, 548, 351, 163]}, "seebeck_coefficient_by_axis_microvolt_per_K": {"a": {"300 K": [663, 465, 273, 108], "600 K": [747, 548, 351, 158], "900 K": [774, 575, 377, 176]}, "b": {"300 K": [642, 444, 252, 84], "600 K": [713, 514, 317, 120], "900 K": [744, 545, 347, 148]}, "c": {"300 K": [624, 426, 234, 68], "600 K": [695, 497, 299, 105], "900 K": [727, 528, 330, 131]}}, "conductivity_over_relaxation_time_1e18_per_ohm_m_s": {"300 K": [0.0097, 0.096, 0.95, 8.4], "600 K": [0.0083, 0.083, 0.82, 7.6], "900 K": [0.0073, 0.073, 0.73, 6.8]}, "conductivity_over_relaxation_time_by_axis_1e18_per_ohm_m_s": {"a": {"300 K": [0.019, 0.19, 1.9, 18], "600 K": [0.018, 0.18, 1.8, 17], "900 K": [0.016, 0.16, 1.6, 16]}, "b": {"300 K": [0.0062, 0.061, 0.6, 4.8], "600 K": [0.0046, 0.046, 0.46, 3.8], "900 K": [0.0037, 0.037, 0.36, 3.1]}, "c": {"300 K": [0.0041, 0.041, 0.39, 2.6], "600 K": [0.0027, 0.027, 0.26, 2.0], "900 K": [0.002, 0.02, 0.19, 1.5]}}, "fermi_level_below_the_valence_band_top_eV": {"300 K": [-0.13, -0.07, 0.0, 0.09], "600 K": [-0.32, -0.2, -0.08, 0.07], "900 K": [-0.53, -0.35, -0.17, 0.04]}, "conductivity_mass_in_electron_masses": {"300 K": [2.9, 2.9, 3.0, 3.4], "600 K": [3.4, 3.4, 3.4, 3.7], "900 K": [3.8, 3.9, 3.9, 4.2]}, "seebeck_mass_in_electron_masses": {"300 K": [3.4, 3.5, 3.5, 3.6], "600 K": [3.2, 3.2, 3.2, 3.0], "900 K": [2.7, 2.7, 2.7, 2.4]}, "highest_power_factor_over_relaxation_time_1e10_W_per_m_K2_s": {"300 K": 9.4, "600 K": 17, "900 K": 19}, "doping_at_that_power_factor_per_cm3": {"300 K": 5e+20, "600 K": 7e+20, "900 K": 8e+20}, "seebeck_coefficient_at_that_power_factor_microvolt_per_K": {"300 K": 145, "600 K": 175, "900 K": 188}, "gap_of_these_bands_eV": 7.36}, "structure": {"cell": {"a": 7.052, "b": 10.104, "c": 7.352}, "sites": [["Na", "4a", 0, 0, 0], ["Na", "4c", 0.25, 0.25, 0.25], ["Zn", "4d", 0.25, 0.25, 0.75], ["Al", "4b", 0, 0, 0.5], ["F", "4e", 0, 0.25, 0.8745], ["F", "8h", 0, 0.0829, 0.278], ["F", "16j", 0.1862, 0.112, 0.5638]], "relaxed_in": "r²SCAN", "starting_structure": "a measured one from the Crystallography Open Database"}, "ground_state": {"method": "r²SCAN", "program": "dft", "energy_above_hull_meV_per_atom": 7, "magnetic_order": "none"}, "notes_on_the_results": {"notes": ["The bands are r²SCAN's, corrected by a fit to HSE06's own levels at 36 k-points. Near the edges the fit misses a point that is left out of it by about 3 meV, on average.", "The bands have a gap of 7.36 eV, against a gap of 5.64 eV in r²SCAN with spin–orbit coupling.", "Within 0.3 eV of their top, the valence bands have maxima at Γ (one valley)."]}, "run_times": {"this_property": ["r²SCAN+SOC single point with band energies, 4 runs (22 atoms, 45 k-points): from 22 s (bands at 25 k-points) to 29 s (bands at 30 k-points) on 16 vCPUs, summing to 1.7 min.", "Gaussian-process model of a hybrid's correction to the bands, 3 runs: 1 to 2 s each on 4 vCPUs (AMD EPYC), summing to 5 s.", "HSE06+SOC single point with band energies, 3 runs (22 atoms, 16 k-points, light settings): from 73 s (bands at 9 k-points) to 2.7 min (bands at 12 k-points) on 16 vCPUs, summing to 6.4 min.", "BoltzTraP2, band interpolation and Boltzmann transport (22 atoms, 5 bands, 109 irreducible k-points): 5 s on 4 vCPUs (AMD EPYC).", "BoltzTraP2, band interpolation and search for valleys (22 atoms, 5 bands, 109 irreducible k-points): 3 s on 4 vCPUs (AMD EPYC).", "Together these used 2.2 vCPU-hours."]}}